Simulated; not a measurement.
{"formula": "RhPd3B2", "space_group": "C2/m", "property": "Bader charges", "method": {"name": "r²SCAN, with Bader's analysis of the density", "program": "our DFT code", "known_error": "In our tests on over 100 crystals, our DFT code's and VASP's mean charges of an element differed by 0.01 e in the median, and by about 0.3 e at most, in perchlorates, where our DFT code's match a calculation with all the electrons."}, "notes": ["Sites are numbered by element in the order of the structure's list, and are given only where an element's atoms differ by 0.05 e or more.", "A Bader charge is not an oxidation state: in a salt it's usually smaller, and in an alloy it also counts how the atoms share the space.", "Our own script averages the atoms' charges, and gives any maximum of the density on a bond between two like atoms of a non-metal or metalloid to those atoms.", "Electrons between the atoms, as in an electride, count as an atom's unless the density has a maximum there."], "values": {"mean_charges_e": {"Rh": -0.21, "Pd": -0.1, "B": 0.25}, "charges_of_unlike_sites_e": {"Pd1": -0.1, "Pd2": -0.14, "Pd3": -0.05}, "mean_basin_volumes_Å3": {"Rh": 14.9, "Pd": 15.6, "B": 6.6}}, "structure": {"cell": {"a": 12.411, "b": 3.25, "c": 8.366, "beta": 117.44}, "sites": [["Rh", "4i", 0.0733, 0, 0.1808], ["Pd", "4i", 0.1753, 0, 0.5462], ["Pd", "4i", 0.2886, 0, 0.9103], ["Pd", "4i", 0.4384, 0, 0.2924], ["B", "4i", 0.1108, 0, 0.9214], ["B", "4i", 0.3709, 0, 0.6486]], "relaxed_in": "r²SCAN", "starting_structure": "a calculated one from the Alexandria database"}, "ground_state": {"method": "r²SCAN", "program": "our DFT code", "energy_above_hull_meV_per_atom": 38, "magnetic_order": "none"}, "run_times": {"this_property": ["Our DFT code, r²SCAN single point with Bader charges (12 atoms, 675 k-points): 30 s on 16 vCPUs (Intel Xeon)."]}}